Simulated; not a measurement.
{"material": "amorphous SiO₂/largely crystalline HfO₂ with an oxide layer of 75% Al and 25% Te", "family": "dipole layers between amorphous silica and largely crystalline hafnia", "design": {"dopant": "Al", "codopant": "Te", "share": 25}, "added_cations_1e14_per_cm2": {"Al": 5.44, "Te": 1.81}, "method": "Learned potentials made this structure. NEP89 quenched the two films, and PET-MAD relaxed them, and then, with every mass set to 25 u, melted the middle of the stack at 5000 K, held it at 3200 K for 4.5 ps, cooled it to 1400 K in 9 ps and then to 100 K, and relaxed it. r²SCAN at 500 eV (PAW, Γ point, dipole correction) then relaxed it for up to 12 steps, towards 0.12 eV/Å. Atoms tagged 0 stayed where the potentials put them, and those tagged 2 moved as one body. The undoped stacks' and crystalline oxides' values were calculated beforehand in the DFT code, with the same PAW files. A threshold shift is the vacuum step of a blank, which is the same stack with a layer of HfO₂, less this stack's.", "check_against_measurements": "This method missed its check: for six elements, differences between mean shifts were 0.32 V off, where 0.25 was allowed and predicting no change gives 0.44. That supports a large change's direction, and not its size. The other quantities are unchecked. Measured with Al alone, in other stacks: +40 mV for each 10¹⁴/cm² (Suarez-Segovia et al., IEEE Electron Device Letters), and +0.12 V for 0.56 nm of its oxide (Zheng et al., IEEE Transactions on Electron Devices, 2022). No measured shift was compared for Te.", "limits": "There is no silicon channel, gate metal or fixed charge, and the layer was put at the interface by hand. The potentials have no explicit long-range electrostatics. PET-MAD's energies favour large dipoles more than r²SCAN's do, so it probably exaggerates differences between layers. The slab's free faces can set its gap. The melt's height is fixed by an assumed volume for each oxide, which the added thickness mostly repeats.", "note": "This is one small glass. Its step scatters from glass to glass by 0.6 to 1.2 V, depending on the layer, so only the mean of many is a prediction. A state's shares are as the DFT code divides it among the atoms, and another division would give other shares.", "zero_of_the_shifts": "The blank only adds HfO₂ to HfO₂, which should shift nothing, yet its vacuum step lies 0.26 ± 0.05 V from that of the stack with no layer, for an unknown cause. So the zero of these shifts is unsure by about that much, and those from the blank were mostly more negative than the measured ones. This layer's mean shift is negative from the blank and positive from the stack with no layer, so the calculation doesn't show which way it moves a threshold.", "threshold_shift_of_all_cells_V": {"mean": -0.056, "standard_error": 0.079, "cells": 127, "mean_from_the_stack_with_no_layer": 0.21}, "r2SCAN": {"vacuum_step_hafnia_less_silica_eV": -0.876, "slab_gap_eV": 3.378, "highest_filled_state_shares": {"O": 0.94, "Si": 0.0, "Hf": 0.01, "Al": 0.03, "Te": 0.01}, "lowest_empty_state_shares": {"O": 0.43, "Si": 0.0, "Hf": 0.05, "Al": 0.02, "Te": 0.49}, "threshold_shift_V": -0.617, "largest_force_left_eV_per_angstrom": 0.081, "dopants": {"Al": {"effective_coordination_number": 4.16, "oxygen_bond_angstrom": 1.786, "share_of_its_oxygens_on_Si": 0.05, "share_of_its_oxygens_on_Hf": 0.77}, "Te": {"effective_coordination_number": 2.97, "oxygen_bond_angstrom": 1.871, "share_of_its_oxygens_on_Si": 0.0, "share_of_its_oxygens_on_Hf": 0.67}}, "Si_O_Si_bridges": 47, "oxygens_on_one_Si": 2, "O_O_bonds": 0}, "HSE06_on_that_structure": {"vacuum_step_hafnia_less_silica_eV": -0.922, "slab_gap_eV": 4.437}, "structure_from_the_learned_potentials": {"cell_angstrom": [10.5, 10.5, 29.0], "elements": "O Si Si O O Si Si O O Si O O Si O O O O O Si O O O O O O O O O Si O O Si O O O Si Si O O O Si O O O Si O O Si O O Si Si Si O Si O O O O Si O O Si Si Si O Si Si O O O O Hf Hf O Hf Hf O O O Hf Hf O O O O O O O O O O Hf O O O Hf Hf Hf O O O O O O Hf O Hf O O O O O O O O O Hf Hf Hf O O O Hf O O O Hf O O Hf Hf Hf O O Hf O O Hf O O Hf O Hf O O O O O O Al O Al Al Te O O O Al Te Al O Al O O", "tags": "100010111110100100110000101010101110111100001000010111000110101000100110121112112212122212122221121221112221121211222221211111121211212222111122111111111111111111111", "positions_angstrom": [[10.321, 0.092, 9.993], [2.773, 7.508, 6.128], [5.548, 6.995, 6.932], [3.584, 1.217, 7.873], [2.322, 2.599, 9.533], [3.217, 6.475, 8.638], [10.324, 5.019, 10.643], [2.898, 2.574, 12.042], [3.169, 0.375, 10.48], [4.92, 9.506, 12.834], [8.244, 2.538, 9.248], [2.497, 7.604, 7.727], [2.722, 0.92, 11.969], [8.548, 8.969, 5.97], [0.393, 4.509, 6.706], [10.214, 8.928, 12.114], [6.854, 7.806, 7.444], [10.115, 5.268, 9.069], [3.543, 1.52, 9.404], [4.445, 8.335, 11.796], [9.142, 8.653, 8.54], [6.147, 5.694, 6.17], [2.276, 0.732, 5.74], [8.913, 0.657, 7.507], [1.314, 4.491, 11.008], [10.33, 0.14, 5.362], [1.122, 0.658, 12.208], [8.212, 4.478, 7.413], [10.266, 10.463, 11.617], [4.796, 1.503, 5.59], [9.159, 4.037, 11.21], [2.027, 4.667, 6.66], [3.081, 6.778, 10.196], [8.858, 0.517, 12.139], [4.981, 2.17, 9.824], [0.05, 9.358, 8.96], [5.298, 3.764, 9.607], [3.67, 0.105, 12.988], [6.211, 10.29, 12.195], [1.918, 7.65, 12.257], [6.69, 4.342, 6.871], [7.545, 0.778, 5.246], [4.416, 7.71, 5.975], [2.776, 3.269, 6.25], [7.365, 0.624, 11.471], [5.593, 3.934, 8.013], [2.401, 5.958, 5.692], [9.656, 5.201, 7.522], [9.346, 6.672, 6.911], [7.161, 2.23, 11.638], [8.824, 0.057, 5.975], [2.619, 3.598, 10.766], [0.57, 7.774, 11.394], [0.822, 8.237, 9.856], [1.202, 10.078, 6.068], [2.55, 5.073, 8.148], [4.798, 6.534, 8.292], [10.188, 6.415, 11.443], [3.987, 4.402, 10.34], [6.364, 1.635, 6.003], [6.627, 4.337, 10.337], [6.475, 1.238, 7.586], [7.837, 3.296, 10.634], [3.366, 1.736, 6.357], [7.773, 1.135, 8.569], [0.888, 9.844, 7.658], [3.383, 7.119, 11.754], [8.456, 7.984, 7.235], [6.737, 3.186, 5.758], [6.084, 6.774, 16.251], [7.418, 0.216, 9.874], [1.851, 8.677, 5.474], [4.7, 3.233, 19.594], [4.582, 2.243, 23.328], [2.3, 0.455, 16.193], [8.106, 3.375, 19.595], [1.057, 8.608, 19.696], [2.831, 1.094, 23.752], [1.165, 4.946, 18.391], [6.248, 9.848, 20.008], [2.829, 10.16, 22.225], [6.335, 10.159, 22.223], [1.017, 9.995, 18.258], [4.582, 3.496, 21.746], [10.382, 6.194, 16.186], [6.334, 8.786, 23.693], [9.832, 8.785, 23.704], [8.093, 8.748, 21.741], [3.779, 3.6, 15.229], [2.83, 6.347, 23.753], [8.748, 7.836, 17.778], [4.582, 0.771, 21.937], [9.83, 4.905, 22.229], [8.082, 6.024, 21.933], [6.333, 1.094, 23.751], [4.481, 1.727, 17.632], [8.12, 8.636, 19.604], [4.582, 7.493, 23.325], [2.87, 5.042, 14.336], [1.074, 8.747, 21.741], [8.084, 3.498, 21.744], [9.834, 9.924, 20.129], [4.361, 9.723, 18.165], [6.417, 2.078, 19.4], [1.081, 0.774, 21.936], [2.828, 4.906, 22.231], [4.58, 6.021, 21.938], [1.16, 3.32, 19.618], [6.335, 4.599, 20.054], [6.333, 3.535, 23.699], [8.021, 4.886, 17.87], [8.084, 0.774, 21.933], [2.795, 9.914, 20.092], [9.858, 7.351, 19.923], [1.081, 3.496, 21.749], [2.828, 8.786, 23.693], [6.332, 6.346, 23.752], [8.084, 2.241, 23.327], [6.332, 4.907, 22.228], [6.017, 5.977, 17.982], [4.583, 8.746, 21.741], [4.157, 6.721, 18.39], [6.43, 7.422, 19.372], [6.07, 0.346, 18.149], [9.744, 0.013, 16.39], [9.849, 2.184, 20.021], [9.699, 4.714, 19.983], [8.083, 7.493, 23.324], [8.698, 2.416, 17.804], [9.828, 3.533, 23.703], [9.923, 0.841, 18.505], [2.728, 0.649, 18.292], [1.078, 7.494, 23.326], [2.943, 2.14, 19.736], [9.829, 6.342, 23.753], [9.832, 10.155, 22.227], [9.832, 1.09, 23.754], [1.079, 6.022, 21.938], [4.464, 8.365, 19.659], [6.512, 2.863, 16.139], [4.84, 4.27, 17.844], [9.868, 6.078, 18.373], [2.832, 3.536, 23.704], [1.081, 2.24, 23.331], [2.7, 6.4, 15.65], [2.65, 7.38, 20.147], [1.279, 7.315, 18.02], [8.134, 10.266, 18.312], [0.955, 8.614, 15.275], [8.153, 8.319, 15.095], [8.019, 3.483, 16.599], [3.71, 5.859, 12.711], [8.414, 9.207, 16.589], [2.579, 6.045, 18.935], [0.803, 10.469, 15.219], [0.875, 4.794, 14.011], [5.266, 8.821, 14.211], [9.026, 3.977, 15.254], [1.365, 7.265, 16.266], [9.714, 5.541, 14.517], [6.415, 8.279, 15.379], [2.965, 4.654, 20.069], [4.85, 3.086, 16.479], [6.602, 9.655, 16.579], [1.083, 2.019, 18.073]]}, "structure_after_r2SCAN": {"cell_angstrom": [10.5, 10.5, 29.0], "elements": "O Si Si O O Si Si O O Si O O Si O O O O O Si O O O O O O O O O Si O O Si O O O Si Si O O O Si O O O Si O O Si O O Si Si Si O Si O O O O Si O O Si Si Si O Si Si O O O O Hf Hf O Hf Hf O O O Hf Hf O O O O O O O O O O Hf O O O Hf Hf Hf O O O O O O Hf O Hf O O O O O O O O O Hf Hf Hf O O O Hf O O O Hf O O Hf Hf Hf O O Hf O O Hf O O Hf O Hf O O O O O O Al O Al Al Te O O O Al Te Al O Al O O", "tags": "100010111110100100110000101010101110111100001000010111000110101000100110121112112212122212122221121221112221121211222221211111121211212222111122111111111111111111111", "positions_angstrom": [[10.324, 0.096, 9.988], [2.773, 7.508, 6.128], [5.548, 6.995, 6.932], [3.584, 1.217, 7.873], [2.344, 2.659, 9.519], [3.217, 6.475, 8.638], [10.331, 5.034, 10.646], [2.86, 2.59, 12.031], [3.13, 0.41, 10.469], [4.912, 9.623, 12.87], [8.246, 2.542, 9.235], [2.497, 7.604, 7.727], [2.687, 0.949, 11.962], [8.548, 8.969, 5.97], [0.393, 4.509, 6.706], [10.15, 8.93, 12.073], [6.854, 7.806, 7.444], [10.115, 5.268, 9.069], [3.536, 1.551, 9.402], [4.442, 8.432, 11.853], [9.142, 8.653, 8.54], [6.147, 5.694, 6.17], [2.276, 0.732, 5.74], [8.913, 0.657, 7.507], [1.326, 4.536, 11.019], [10.33, 0.14, 5.362], [1.099, 0.649, 12.222], [8.212, 4.478, 7.413], [10.245, 10.476, 11.615], [4.796, 1.503, 5.59], [9.178, 4.038, 11.196], [2.027, 4.667, 6.66], [3.116, 6.821, 10.2], [8.852, 0.561, 12.136], [4.978, 2.193, 9.829], [0.05, 9.358, 8.96], [5.302, 3.786, 9.615], [3.65, 0.193, 13.001], [6.188, 10.371, 12.177], [1.903, 7.748, 12.229], [6.69, 4.342, 6.871], [7.545, 0.778, 5.246], [4.416, 7.71, 5.975], [2.776, 3.269, 6.25], [7.362, 0.671, 11.467], [5.593, 3.934, 8.013], [2.401, 5.958, 5.692], [9.656, 5.201, 7.522], [9.346, 6.672, 6.911], [7.165, 2.274, 11.623], [8.824, 0.057, 5.975], [2.628, 3.634, 10.779], [0.547, 7.799, 11.372], [0.828, 8.234, 9.835], [1.202, 10.078, 6.068], [2.55, 5.073, 8.148], [4.798, 6.534, 8.292], [10.18, 6.436, 11.43], [4.005, 4.435, 10.368], [6.364, 1.635, 6.003], [6.649, 4.366, 10.307], [6.475, 1.238, 7.586], [7.852, 3.323, 10.613], [3.366, 1.736, 6.357], [7.773, 1.135, 8.569], [0.888, 9.844, 7.658], [3.382, 7.221, 11.755], [8.456, 7.984, 7.235], [6.737, 3.186, 5.758], [6.124, 7.349, 16.483], [7.423, 0.229, 9.878], [1.851, 8.677, 5.474], [4.66, 3.909, 19.791], [4.53, 2.963, 23.496], [2.254, 1.145, 16.364], [8.065, 4.057, 19.762], [1.014, 9.304, 19.868], [2.779, 1.815, 23.92], [1.127, 5.644, 18.565], [6.209, 10.557, 20.158], [2.777, 10.881, 22.393], [6.283, 10.879, 22.391], [0.973, 10.687, 18.427], [4.53, 4.216, 21.914], [10.374, 6.881, 16.345], [6.282, 9.506, 23.861], [9.78, 9.505, 23.872], [8.041, 9.468, 21.91], [3.638, 4.171, 15.459], [2.778, 7.067, 23.922], [8.703, 8.513, 17.964], [4.53, 1.492, 22.105], [9.778, 5.626, 22.397], [8.03, 6.744, 22.102], [6.281, 1.814, 23.919], [4.448, 2.37, 17.782], [8.076, 9.338, 19.778], [4.53, 8.214, 23.493], [2.78, 5.586, 14.51], [1.022, 9.468, 21.91], [8.032, 4.218, 21.912], [9.774, 10.633, 20.285], [4.321, 10.39, 18.329], [6.373, 2.767, 19.556], [1.029, 1.495, 22.104], [2.776, 5.627, 22.4], [4.528, 6.741, 22.106], [1.112, 4.022, 19.789], [6.283, 5.302, 20.219], [6.281, 4.256, 23.867], [7.98, 5.559, 18.062], [8.032, 1.495, 22.101], [2.754, 10.621, 20.254], [9.829, 8.047, 20.094], [1.029, 4.217, 21.917], [2.776, 9.507, 23.861], [6.28, 7.066, 23.92], [8.032, 2.962, 23.495], [6.28, 5.628, 22.396], [5.966, 6.626, 18.232], [4.531, 9.466, 21.91], [4.116, 7.413, 18.576], [6.383, 8.122, 19.572], [6.024, 1.002, 18.279], [9.725, 0.653, 16.529], [9.789, 2.878, 20.181], [9.655, 5.414, 20.147], [8.031, 8.214, 23.492], [8.644, 3.098, 17.947], [9.776, 4.254, 23.871], [9.875, 1.535, 18.66], [2.689, 1.339, 18.464], [1.026, 8.215, 23.494], [2.902, 2.84, 19.896], [9.777, 7.062, 23.922], [9.78, 10.876, 22.395], [9.78, 1.811, 23.922], [1.027, 6.742, 22.106], [4.421, 9.059, 19.842], [6.446, 3.588, 16.289], [4.767, 4.928, 18.038], [9.825, 6.774, 18.546], [2.78, 4.256, 23.872], [1.029, 2.961, 23.499], [2.673, 7.033, 15.737], [2.602, 8.08, 20.33], [1.27, 8.008, 18.176], [8.087, 10.938, 18.435], [1.014, 9.294, 15.436], [8.165, 8.907, 15.289], [7.949, 4.195, 16.771], [3.692, 6.016, 12.777], [8.376, 9.86, 16.753], [2.536, 6.748, 19.117], [0.786, 11.129, 15.384], [0.782, 5.39, 14.206], [5.292, 9.057, 14.287], [8.929, 4.73, 15.427], [1.382, 7.92, 16.424], [9.676, 6.246, 14.699], [6.426, 8.814, 15.563], [2.916, 5.36, 20.245], [4.79, 3.75, 16.671], [6.546, 10.272, 16.696], [1.035, 2.715, 18.252]]}, "run_times": ["melt and quench of 2 cells with the learned potential PET-MAD, 64 runs (165 atoms): 1,908 to 4,987 s each on 4 vCPUs (AMD EPYC, Intel Xeon).", "r²SCAN relaxation, 128 runs (165 atoms): 108 to 736 s each on 16 vCPUs (AMD EPYC, Intel Xeon).", "HSE06 single point, 4 runs (165 atoms): 373 to 729 s each on 16 vCPUs (AMD EPYC, Intel Xeon)."]}